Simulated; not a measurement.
{"formula": "Cs4FeO3", "space_group": "P-1", "property": "relaxed structure and formation energy", "method": {"name": "r²SCAN+U+rVV10 (U = 2.5 eV on Fe)", "program": "dft", "known_error": "On oxides and halides with a U in our tests, it missed measured formation enthalpies by 0.03 eV per atom and volumes by 2% on average. Its competing phases and elements may have used one too. Put on one zero, their energies agreed within 0.13 meV per atom in nine of ten, but about one magnetic run in fifty ended in another state."}, "notes": ["A learned potential took the relaxation's first steps, and DFT finished it. No distortion of lower symmetry was looked for, except any that an order of spins or orbitals brings, so the crystal may be unstable against one.", "The hull is built from a list of measured and predicted phases of these elements, in the same method. Most of those were relaxed by a learned potential and then loosely by DFT, which in a few left the potential's cell as it was.", "The energies of the metals with a U, and of O₂, F₂ and Cl₂, each have a shift that is fitted to measured formation enthalpies.", "A label such as Cs1 counts that element's sites, in the structure's order.", "The formation energy is relative to bcc Cs, Fe's fitted energy and O₂'s fitted energy.", "Its gap is called direct or indirect in the zone of the magnetic cell, which is twice as large as the crystal's primitive cell and folds its bands.", "In our tests on oxides, the gap in r²SCAN with a U missed measured ones by 0.5 eV on average, and was about as often too wide as too narrow.", "r²SCAN+U+rVV10 can choose the wrong magnetic order, or give one to a crystal that really has none."], "caution": "Some of these results are doubtful; see the notes after them.", "values": {"formation_energy_eV_per_atom": -1.444, "energy_above_hull_meV_per_atom": 0, "band_gap_eV": 2.03, "gap_is_direct": true, "least_direct_gap_eV": 2.03, "density_g_per_cm3": 5.1, "volume_Å3_per_atom": 25.88, "magnetic_order": "antiferromagnetic", "kind_of_order_is_decided_in_this_method": true, "net_moment_μB_per_formula_unit": 0.0, "dimensions_of_bonding": 3, "is_polar": false, "nearest_neighbours_Å": {"Fe–O": 1.87, "Cs–O": 2.86}, "neighbours": {"Cs1 and Cs2": "4 O at 2.86 to 3.29 Å [CsO₄, with angles of 65 to 156°; more O from 3.87 Å]", "Cs3": "4 O at 2.99 to 3.34 Å [CsO₄, with angles of 65 to 128°; 1 more O at 3.73 Å]", "Cs4": "4 O (2 at 2.94, 1 at 2.95 and 1 at 3.35 Å) [CsO₄, with angles of 67 to 143°]", "Fe": "3 O (1 at 1.87, 1 at 1.88 and 1 at 1.90 Å) [FeO₃ trigonal plane]", "O1": "1 Fe at 1.90 Å and 5 Cs (4 at 2.86 to 2.99 and 1 at 3.35 Å)", "O2": "1 Fe at 1.87 Å and 6 Cs at 2.91 to 3.34 Å", "O3": "1 Fe at 1.88 Å and 5 Cs at 2.87 to 3.22 Å"}, "shortest_distances_of_other_pairs_Å": {"Cs–Fe": 3.42, "Cs–Cs": 3.66}, "lowest_mixture_of_other_formulas": [{"formula": "Cs6Fe2O5", "space_group": "Cm", "share_of_atoms": 0.619, "formation_energy_eV_per_atom": -1.474, "structure_is_from": "the Materials Project"}, {"formula": "Cs5FeO4", "space_group": "P2_1/c", "share_of_atoms": 0.298, "formation_energy_eV_per_atom": -1.508, "structure_is_from": "the Materials Project"}, {"formula": "Cs11O3", "space_group": "P2_1/c", "share_of_atoms": 0.083, "formation_energy_eV_per_atom": -0.811, "structure_is_from": "the Materials Project"}], "energy_above_that_mixture_meV_per_atom": -15}, "structure": {"cell": {"a": 7.01, "b": 7.041, "c": 9.848, "alpha": 80.99, "beta": 71.12, "gamma": 64.21}, "sites": [["Cs", "2i", 0.0193, 0.2579, 0.4069], ["Cs", "2i", 0.207, 0.2025, 0.0099], ["Cs", "2i", 0.2661, 0.6498, 0.1477], ["Cs", "2i", 0.4442, 0.2134, 0.6191], ["Fe", "2i", 0.3136, 0.7965, 0.7638], ["O", "2i", 0.1309, 0.0193, 0.6666], ["O", "2i", 0.2664, 0.551, 0.8271], ["O", "2i", 0.4471, 0.1769, 0.206]], "relaxed_in": "r²SCAN+U+rVV10 (U = 2.5 eV on Fe)", "before_relaxation": {"source": "a calculated one from the Materials Project", "space_group": "P-1", "cell": {"a": 7.06, "b": 7.119, "c": 9.998, "alpha": 80.72, "beta": 71.49, "gamma": 64.22}, "sites": [["Cs", "2i", 0.0217, 0.2536, 0.4042], ["Cs", "2i", 0.2057, 0.2033, 0.0103], ["Cs", "2i", 0.2697, 0.6488, 0.1474], ["Cs", "2i", 0.4392, 0.2121, 0.6217], ["Fe", "2i", 0.3145, 0.7947, 0.7639], ["O", "2i", 0.1332, 0.0147, 0.6697], ["O", "2i", 0.2648, 0.5555, 0.8257], ["O", "2i", 0.4525, 0.1784, 0.2039]]}}, "notes_on_the_results": {"notes": ["No other structure of this formula was found to lie lower.", "The relaxed crystal is itself among the listed phases, one from the Materials Project, and the Materials Project or the COD lists a sample in its space group.", "Occupations of the d shells' natural orbitals, out of 1 for each spin, with U = 2.5 eV on Fe: Fe, majority 1.00 × 2, 0.99, 0.98, 0.95 and minority 0.82, 0.18 × 2, 0.08, 0.07.", "The electrons with a U may settle in several states, and this is the lowest that a search found in this cell."]}, "run_times": {"relaxation_and_ground_state": ["r²SCAN+U+rVV10 single point, 28 runs (spin-polarised): from 9 s (16 atoms, 24 k-points, light settings) to 72 s (32 atoms, 60 k-points) on 16 vCPUs, summing to 7.2 min.", "r²SCAN+U+rVV10 single point (16 atoms, 24 k-points, light settings): 19 s on 4 vCPUs (AMD EPYC).", "r²SCAN+U+rVV10 search for the lowest filling of the orbitals (16 atoms, 8 k-points, spin-polarised, light settings): 74 s on 4 vCPUs (AMD EPYC).", "r²SCAN+U+rVV10 search for the lowest filling of the orbitals (32 atoms, 4 k-points, spin-polarised, light settings): 19 s on 16 vCPUs (AMD EPYC).", "r²SCAN+U+rVV10 relaxation (16 atoms, 24 k-points, spin-polarised, 6 steps): 24 s on 16 vCPUs (AMD EPYC).", "r²SCAN+U+rVV10 single point with band energies, 2 runs (32 atoms, 60 k-points, spin-polarised): 57 s (bands at 29 k-points) and 2.1 min (bands at 82 k-points) on 16 vCPUs (AMD EPYC).", "Together these used 3.0 vCPU-hours."]}}